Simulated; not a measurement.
{"formula": "ZnVO(AsO4)", "space_group": "Pnma", "property": "orbital make-up of the electronic states", "method": {"name": "r²SCAN, with Löwdin's projections of the states", "program": "our DFT code", "known_error": "In our tests on 61 crystals, our DFT code and VASP agreed within 0.05 eV on a centre and 1 point on a share nine times in ten, but another choice of orbitals often changes a share by 10 to 60% of itself, and typically moves a centre by 0.1 eV, or by 0.3 for an early metal's d and 0.7 for a metal's p."}, "notes": ["Our DFT code projects the states on free atoms' orbitals, made orthogonal by Löwdin's method, and our own script averages over energy, so counts and shares are approximate.", "A shell's centre is the mean energy of the middle 80% of its filled states, over all its element's atoms, and its marks are the means around their 10% and 90% points. Its count includes its share of the bonds, so a formally empty shell has one too.", "What a shell has below the lowest energy that is counted, as in the 2s bands of N, O and F, is left out, so its count can be short.", "In our tests against measurement (in arXiv:1505.05245 and arXiv:2007.11150), r²SCAN put the d states of Zn and Cd 1.6 to 3.2 eV too high.", "Energies are from the valence-band top, and states are counted down to −12 eV, or −17 for Zn 3d and As 4s. A shell may have gaps between its marks, so its centre is a mean and needn't be a level. Weight in a distant band can pull a mark far out, and the centre too.", "The shares of the highest filled and the lowest empty state are means over any states that are degenerate with them. Those within 0.3 eV can differ, since a flatter band nearby can outweigh that state.", "The rest of the states lies in shells that aren't named, such as most elements' outer s, or in no orbital, as between the atoms. Most metals' empty p shells aren't projected on, so their neighbours' counts and shares take in part of that weight.", "The remaining notes are on the crystal's structure and ground state.", "r²SCAN can choose the wrong magnetic order, or give one to a crystal that really has none."], "caution": "The crystal's structure or ground state is in some doubt; see the notes after the results.", "values": {"filled_shells": {"Zn 3d": {"electrons_per_atom": 9.9, "centre_eV": -6.43, "lower_mark_eV": -7.7, "upper_mark_eV": -4.1}, "V 3d": {"electrons_per_atom": 3.1, "centre_eV": -2.49, "lower_mark_eV": -6.9, "upper_mark_eV": -0.1}, "As 4s": {"electrons_per_atom": 0.5, "centre_eV": -11.36, "lower_mark_eV": -11.5, "upper_mark_eV": -8.7}, "As 4p": {"electrons_per_atom": 1.2, "centre_eV": -7.55, "lower_mark_eV": -8.6, "upper_mark_eV": -4.8}, "O 2p": {"electrons_per_atom": 5.1, "centre_eV": -5.15, "lower_mark_eV": -8.4, "upper_mark_eV": -3.0}}, "shares_within_0.3_eV_of_the_valence_band_top_percent": {"V 3d": 80, "O 2p": 15, "Zn 3d": 1, "the rest": 3}, "shares_within_0.3_eV_of_the_conduction_band_bottom_percent": {"V 3d": 83, "O 2p": 14, "As 4p": 1, "the rest": 2}, "shares_of_the_highest_filled_state_percent": {"V 3d": 77, "O 2p": 19, "Zn 3d": 1, "the rest": 3}, "shares_of_the_lowest_empty_state_percent": {"V 3d": 86, "O 2p": 12, "the rest": 1}}, "structure": {"cell": {"a": 8.63, "b": 5.935, "c": 8.049}, "sites": [["Zn", "4c", 0.1714, 0.25, 0.3331], ["V", "4a", 0, 0, 0], ["As", "4c", 0.2028, 0.25, 0.711], ["O", "4c", 0.0815, 0.25, 0.1229], ["O", "4c", 0.0815, 0.25, 0.5502], ["O", "4c", 0.3887, 0.25, 0.6369], ["O", "8d", 0.1808, 0.0193, 0.8355]], "relaxed_in": "r²SCAN", "starting_structure": "a calculated one from the Materials Project"}, "ground_state": {"method": "r²SCAN", "program": "our DFT code", "energy_above_hull_meV_per_atom": 79, "magnetic_order": "antiferromagnetic"}, "notes_on_the_results": {"notes": ["The remaining notes are on the crystal's structure and ground state.", "The crystal's relaxation began in space group P2_12_12_1 with 32 atoms in the primitive cell, and ended within 0.03 Å of the higher symmetry of space group Pnma.", "Without a U, the gap in r²SCAN of a compound with moments on an open d shell can be several times too narrow."]}, "run_times": {"this_property": ["Our DFT code, r²SCAN single point with density of states (32 atoms, 45 k-points, 490-point k-mesh for the density of states, spin-polarised): 2.0 min on 16 vCPUs (AMD EPYC)."]}}